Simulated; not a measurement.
{"formula": "CaCo(SeO4)2", "space_group": "R-3", "property": "magnetic ordering temperature, exchange couplings and magnons", "method": {"name": "r²SCAN+U (U = 2.3 eV on Co) fit to collinear orders' energies, with a classical Monte Carlo", "program": "The DFT code and UppASD 6.0.2", "known_error": "On oxides and fluorides with a U it was mostly too low, and came within a quarter of the measured ordering temperature for 7 of 9 in our first test but only 1 of 11 in a second, where it gave 0.1 to 2 times the measured one, and it was far too high for a ferromagnetic iodide."}, "notes": ["These values belong to the calculated collinear order, which may well not be the real one, and another order would have others.", "The couplings are from the energies of collinear orders, with the relaxed crystal held. 6 runs were made, in cells of up to 24 atoms. The k-meshes have 36 to 49 points.", "They are fitted to E = −Σ J e·e over pairs of unit vectors, so a positive J favours parallel spins. There are 3 couplings, out to 9.0 Å, which take in those of longer bonds. The fit has no separate term for one bond within that reach, at 8.50 Å, so its coupling is either missing or taken in by others. They have as many terms as there are energies, so nothing tests the fit.", "The Curie–Weiss temperature is much rougher than an ordering temperature, and can have the wrong sign where couplings compete.", "A coupling's neighbours are the number of such pairs that an atom of its first site has, on average.", "With the same couplings, quantum spins S would have mean-field and Curie–Weiss temperatures (S + 1)/S times as large as these classical ones.", "With a U the couplings and magnons may still be too strong. Classical spins order too low, which can hide that in the temperature.", "The remaining notes are on the crystal's structure and ground state.", "In our tests on oxides, the gap in r²SCAN with a U missed measured ones by 0.5 eV on average, and was about as often too wide as too narrow.", "r²SCAN+U can choose the wrong magnetic order, or give one to a crystal that really has none."], "caution": "The crystal's structure or ground state is in some doubt; see the notes after the results.", "values": {"curie_temperature_K": 1.0, "mean_field_temperature_K": 1.6, "curie_weiss_temperature_K": 1.6, "model_keeps_the_order": true, "magnon_bandwidth_meV": 0.4, "spin_wave_stiffness_meV_Å2": 0.89, "exchange_stiffness_pJ_per_m": 0.01, "mean_spins_with_what_they_induce_μB": {"Co": 3.0}, "chief_couplings": [{"pair": "Co–Co", "distance_Å": 4.91, "neighbours": 6, "J_meV": 0.06}, {"pair": "Co–Co", "distance_Å": 7.56, "neighbours": 6, "J_meV": 0.0}, {"pair": "Co–Co", "distance_Å": 9.01, "neighbours": 6, "J_meV": 0.0}]}, "structure": {"cell": {"a": 4.906, "c": 21.037}, "sites": [["Ca", "3a", 0, 0, 0], ["Co", "3b", 0, 0, 0.5], ["Se", "6c", 0, 0, 0.2476], ["O", "6c", 0, 0, 0.3258], ["O", "18f", 0.009, 0.3277, 0.7742]], "relaxed_in": "r²SCAN+U (U = 2.3 eV on Co)", "starting_structure": "a calculated one from the Alexandria database"}, "ground_state": {"method": "r²SCAN+U", "program": "dft", "energy_above_hull_meV_per_atom": 94, "magnetic_order": "ferromagnetic", "kind_of_order_is_decided_in_this_method": false}, "notes_on_the_results": {"notes": ["All of one atom's couplings add up to: Co +0.40 meV.", "In the model this order is stable against every small turn, so no spiral, canting or other order lies lower.", "The magnons are from linear spin-wave theory without anisotropy. Their stiffness is the geometric mean of three principal values that run from 0.28 to 1.6 meV Å².", "The remaining notes are on the crystal's structure and ground state.", "The magnetic order is undecided, since the lowest states are too close to rank with confidence."]}, "run_times": {"this_property": ["r²SCAN+U single point, 4 runs (24 atoms, 36 k-points, spin-polarised): 11 to 17 s each on 16 vCPUs (AMD EPYC), summing to 53 s.", "r²SCAN+U single point, 2 runs (24 atoms, 49 k-points, spin-polarised): 17 to 18 s each on 4 vCPUs (AMD EPYC).", "UppASD, classical Heisenberg Monte Carlo temperature scan with the model's ground state and spin waves (1 spin and 9 couplings per cell, supercells of some thousands of spins): 27 s on 16 vCPUs (AMD EPYC).", "Together these used 24 vCPU-minutes."]}}